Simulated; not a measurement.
{"material": "amorphous Si₇₃Ba₂₁Y₆ oxynitride with 60% N", "family": "silicate glasses and oxynitrides", "design": {"base": "Si", "second": "Ba", "second_percent": 21, "third": "Y", "third_percent": 6, "fourth": null, "fourth_percent": 0, "nitrogen": 60}, "nominal_atomic_percent": {"Ba": 8.92, "N": 34.51, "O": 23.01, "Si": 31.01, "Y": 2.55}, "method": "One cell of this glass, which learned potentials quenched from the melt and DFT then relaxed. One cell's values scatter about the glass's. Springs kept the hot anions from pairing. So fast a quench leaves more disorder than a real glass has, and the composition may really crystallise or unmix. VASP then calculated the cells in r²SCAN+rVV10 at one k-point, without spin. A learned potential proposes how the ions follow a strain or a field, and directions in which it slides are pinned. That can leave one cell's modulus a fifth too high. The moduli are Voigt's averages, an upper bound. Neighbours are counted within 1.32 times the cation's usual distance to its three nearest anions, and their means are over the cations. The mean bond length averages each kind of bond's median. The formation energy is from the elements' crystals and molecules, with no correction. The electrons' responses are plain r²SCAN's. The spectrum is of independent electrons on a finer mesh, with the empty bands raised by HSE06's shift. Tauc's line is fitted where α is 30,000 to 200,000 per cm, and no gap is given where it ends well below the cells' lowest transitions. The index is at 633 nm, from ε∞ in a finite field, with that spectrum's dispersion.", "check_against_measurements": {"summary": "Against measurements on dense films and bulk glasses of oxides and oxynitrides, this method's mean error, and its root-mean-square error in a change, were: density 1% low and 5% (45 cases); Young's modulus 18% low and 21% (29 cases); index 1% high and 3% (34 cases); dielectric constant κ 3% low and 37% (76 cases); Tauc gap 13% low and 23% (31 cases, and 1 with no value). Over amorphous materials of all sorts, they were 1% high and 2% for 50 bond lengths, and 1% high and 13% for 53 coordination numbers. No formation energy or thermal conductivity was compared.", "properties": {"density": {"bar": "met", "least_change_taken_as_resolved": "12%"}, "Young's modulus": {"bar": "missed, with an error in a change of 21% (23% among films), against a bar of 11% and 64% for predicting no change", "least_change_taken_as_resolved": "26%"}, "refractive index": {"bar": "missed, with an error in a change of 4.1% among films, against a bar of 3.5% and 19% for predicting no change", "least_change_taken_as_resolved": "7%"}, "dielectric constant κ": {"bar": "missed, with an error in a change of 37% (45% among films), against a bar of 15% and 90% for predicting no change", "least_change_taken_as_resolved": "45%"}, "Tauc gap": {"bar": "missed, with an error in a change of 23%, against a bar of 9% and 39% for predicting no change", "least_change_taken_as_resolved": "26%"}, "mean bond length": {"bar": "missed, with an error in a change of 2.7% among films, against a bar of 2% and 22% for predicting no change", "least_change_taken_as_resolved": "4%"}, "mean coordination number": {"bar": "missed, with an error in a change of 13% (15% among films), against a bar of 10% and 69% for predicting no change", "least_change_taken_as_resolved": "17%"}}}, "atoms_in_the_cell": {"Ba": 9, "N": 35, "O": 23, "Si": 31, "Y": 3}, "density_g_per_cm3": 3.763, "youngs_modulus_gpa": 111.365, "mean_coordination": 4.884, "mean_bond_length_angstrom": 2.15, "formation_energy_ev_per_atom": -1.95, "static_dielectric_constant": 10.205, "refractive_index": 1.888, "tauc_gap_ev": 4.445, "bulk_modulus_gpa": 89.621, "shear_modulus_gpa": 43.068, "electronic_dielectric_constant": 3.466, "hse06_gap_between_levels_at_gamma_ev": 4.095, "failures": [], "structure_from_the_learned_potential": {"cubic_cell_side_angstrom": 11.267, "positions_angstrom": {"Ba": [[2.803, 10.906, 1.367], [5.725, 8.732, 3.522], [4.34, 5.979, 5.895], [9.814, 8.45, 2.404], [6.78, 1.101, 8.605], [6.565, 8.572, 7.747], [1.864, 6.153, 2.403], [9.953, 0.591, 10.971], [4.116, 7.227, 10.274]], "N": [[0.052, 4.668, 0.213], [3.328, 0.903, 5.693], [6.483, 4.288, 2.925], [11.044, 4.063, 3.002], [1.726, 1.8, 3.254], [2.948, 1.793, 8.219], [2.612, 3.229, 5.647], [8.596, 4.188, 1.091], [2.579, 7.697, 8.098], [3.745, 0.395, 10.183], [7.617, 3.611, 8.493], [3.794, 9.314, 5.297], [2.086, 10.478, 8.058], [7.576, 6.937, 1.703], [10.316, 1.382, 4.225], [4.796, 10.794, 7.566], [0.199, 1.131, 9.012], [6.079, 4.982, 0.35], [4.906, 2.985, 10.383], [9.719, 5.87, 9.177], [9.052, 8.256, 7.532], [10.615, 10.714, 6.922], [5.874, 0.369, 2.271], [1.151, 5.719, 9.529], [5.135, 2.936, 7.179], [2.023, 2.933, 10.227], [3.092, 5.146, 0.162], [6.84, 4.408, 5.77], [8.755, 4.838, 4.31], [10.922, 7.47, 0.029], [10.832, 6.667, 4.236], [7.415, 1.983, 3.959], [11.238, 9.459, 9.079], [0.154, 6.88, 7.06], [4.592, 2.368, 3.916]], "O": [[5.683, 11.218, 4.948], [6.829, 7.642, 10.301], [8.603, 10.522, 8.856], [2.147, 7.078, 5.015], [4.438, 3.301, 1.572], [8.67, 11.036, 5.039], [5.954, 5.601, 8.076], [2.52, 8.774, 2.96], [8.596, 0.054, 2.363], [9.265, 1.788, 6.73], [11.224, 4.314, 5.62], [10.68, 2.231, 1.571], [7.395, 0.752, 0.106], [0.818, 8.999, 5.098], [8.949, 5.764, 6.747], [7.465, 9.503, 1.026], [7.031, 7.134, 5.309], [2.192, 5.231, 7.101], [0.674, 3.322, 7.732], [3.912, 5.105, 3.527], [0.101, 10.038, 0.687], [1.96, 8.916, 10.438], [5.198, 8.28, 1.043]], "Si": [[0.517, 7.386, 5.417], [1.366, 4.017, 6.393], [8.73, 0.865, 3.789], [3.705, 2.3, 6.723], [1.79, 8.979, 8.757], [1.682, 4.54, 10.698], [2.897, 1.997, 4.416], [9.818, 6.814, 7.72], [1.354, 2.27, 8.81], [6.337, 4.054, 7.436], [9.699, 9.668, 8.056], [7.861, 5.788, 5.507], [7.266, 5.274, 1.615], [10.282, 3.907, 1.397], [10.45, 5.03, 4.268], [0.305, 8.917, 10.826], [3.585, 2.081, 9.949], [7.42, 3.705, 4.272], [10.924, 6.036, 10.396], [3.505, 0.047, 8.53], [1.519, 6.41, 8.027], [2.409, 8.74, 4.572], [0.123, 2.289, 3.149], [4.787, 3.868, 3.072], [7.205, 11.07, 1.417], [0.478, 11.018, 8.167], [4.522, 4.257, 0.185], [9.877, 0.585, 5.866], [5.825, 1.142, 3.805], [4.317, 10.795, 5.908], [6.747, 7.997, 0.638]], "Y": [[6.57, 2.613, 0.884], [7.478, 5.432, 9.813], [9.581, 3.696, 7.576]]}}, "structure_relaxed_by_dft": {"cubic_cell_side_angstrom": 11.256, "positions_angstrom": {"Ba": [[2.796, 10.895, 1.356], [5.704, 8.704, 3.509], [4.335, 5.971, 5.891], [9.799, 8.481, 2.429], [6.783, 1.081, 8.591], [6.538, 8.542, 7.715], [1.859, 6.166, 2.389], [9.915, 0.569, 10.97], [4.12, 7.212, 10.259]], "N": [[0.043, 4.656, 0.203], [3.318, 0.894, 5.679], [6.475, 4.276, 2.918], [11.039, 4.056, 2.995], [1.736, 1.794, 3.222], [2.936, 1.788, 8.216], [2.596, 3.218, 5.634], [8.586, 4.196, 1.085], [2.591, 7.693, 8.081], [3.78, 0.403, 10.171], [7.613, 3.601, 8.488], [3.804, 9.282, 5.309], [2.084, 10.475, 8.072], [7.572, 6.944, 1.717], [10.319, 1.361, 4.21], [4.793, 10.792, 7.555], [0.187, 1.139, 9.016], [6.071, 4.994, 0.359], [4.909, 3.006, 10.37], [9.714, 5.867, 9.164], [9.03, 8.252, 7.515], [10.622, 10.69, 6.916], [5.852, 0.364, 2.265], [1.158, 5.719, 9.522], [5.112, 2.943, 7.186], [2.028, 2.931, 10.23], [3.085, 5.154, 0.173], [6.829, 4.395, 5.771], [8.746, 4.818, 4.306], [10.911, 7.459, 0.053], [10.811, 6.663, 4.233], [7.412, 1.971, 3.959], [11.223, 9.443, 9.086], [0.154, 6.883, 7.055], [4.593, 2.368, 3.911]], "O": [[5.668, 11.204, 4.936], [6.83, 7.639, 10.287], [8.617, 10.527, 8.863], [2.137, 7.067, 5.01], [4.423, 3.308, 1.57], [8.672, 11.005, 5.024], [5.95, 5.606, 8.064], [2.545, 8.752, 2.956], [8.574, 0.052, 2.353], [9.27, 1.776, 6.713], [11.204, 4.31, 5.613], [10.658, 2.222, 1.566], [7.369, 0.754, 0.094], [0.817, 9.0, 5.071], [8.929, 5.766, 6.74], [7.468, 9.495, 1.017], [7.017, 7.123, 5.292], [2.192, 5.225, 7.098], [0.675, 3.322, 7.727], [3.903, 5.11, 3.524], [0.119, 10.036, 0.704], [1.964, 8.895, 10.438], [5.196, 8.281, 1.034]], "Si": [[0.506, 7.386, 5.411], [1.361, 4.015, 6.385], [8.725, 0.859, 3.782], [3.692, 2.291, 6.717], [1.789, 8.968, 8.748], [1.682, 4.538, 10.696], [2.895, 1.993, 4.402], [9.802, 6.814, 7.714], [1.347, 2.272, 8.817], [6.323, 4.05, 7.441], [9.692, 9.652, 8.051], [7.85, 5.772, 5.497], [7.26, 5.28, 1.624], [10.267, 3.897, 1.393], [10.436, 5.024, 4.257], [0.308, 8.903, 10.832], [3.596, 2.089, 9.944], [7.406, 3.692, 4.268], [10.914, 6.034, 10.387], [3.508, 0.05, 8.525], [1.522, 6.412, 8.017], [2.415, 8.727, 4.572], [0.131, 2.281, 3.136], [4.782, 3.869, 3.07], [7.179, 11.057, 1.409], [0.474, 11.011, 8.178], [4.514, 4.267, 0.192], [9.886, 0.566, 5.856], [5.816, 1.14, 3.795], [4.309, 10.779, 5.901], [6.752, 7.99, 0.637]], "Y": [[6.56, 2.622, 0.874], [7.48, 5.435, 9.804], [9.57, 3.689, 7.542]]}}, "run_times": ["melt and quench on the learned potential PET-MAD-S 1.6, 6 runs (99 to 101 atoms): 3,997 to 6,481 s each on 4 vCPUs (AMD EPYC, Intel Xeon).", "r²SCAN+rVV10 relaxation in VASP, 6 runs (99 to 101 atoms): 235 to 421 s each on 16 vCPUs (AMD EPYC, Intel Xeon).", "r²SCAN response to a field in VASP, 4 runs (99 to 101 atoms): 773 to 2,256 s each on 16 vCPUs (AMD EPYC, Intel Xeon).", "r²SCAN+rVV10 force constants in VASP, 4 runs (99 to 101 atoms): 433 to 905 s each on 16 vCPUs (AMD EPYC, Intel Xeon).", "r²SCAN+rVV10 elastic constants in VASP, 6 runs (99 to 101 atoms): 647 to 1,151 s each on 16 vCPUs (AMD EPYC, Intel Xeon).", "HSE06 levels in VASP, 4 runs (99 to 101 atoms): 155 to 219 s each on 16 vCPUs (AMD EPYC, Intel Xeon).", "r²SCAN optical spectrum in VASP, 4 runs (99 to 101 atoms): 502 to 793 s each on 16 vCPUs (AMD EPYC, Intel Xeon)."]}